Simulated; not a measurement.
{"formula": "Cs3BO3", "space_group": "Pbam", "property": "band gap", "method": {"name": "HSE06, without phonons or spin–orbit coupling, but for the values that name the coupling", "program": "dft", "known_error": "In our tests on crystals other than halides to which it gave 4 to 6 eV, HSE06 missed 14 measured band gaps by 0.4 eV on average, nearly always too narrow, and 28 edges of absorption by as much, either way."}, "notes": ["Coordinates of k are in the reciprocal axes of the conventional cell.", "The remaining notes are on the crystal's structure and ground state.", "A real form can lie above another if it is made at high pressure or temperature. DFT can also misrank two forms, as r²SCAN puts rutile above anatase, and hcp Co above bcc."], "values": {"band_gap_eV": 4.03, "gap_type": "direct", "valence_top_at": "Γ", "conduction_bottom_at": "Γ", "least_direct_gap_eV": 4.03, "band_gap_with_spin_orbit_eV": 4.03}, "structure": {"cell": {"a": 11.004, "b": 11.061, "c": 10.469}, "sites": [["Cs", "4e", 0, 0, 0.184], ["Cs", "4f", 0, 0.5, 0.3154], ["Cs", "4g", 0.0193, 0.3308, 0], ["Cs", "4h", 0.1691, 0.0156, 0.5], ["Cs", "8i", 0.2467, 0.744, 0.2495], ["B", "4g", 0.2441, 0.5338, 0], ["B", "4h", 0.0342, 0.7556, 0.5], ["O", "4g", 0.1655, 0.1214, 0], ["O", "4h", 0.1204, 0.6638, 0.5], ["O", "8i", 0.0069, 0.1971, 0.3839], ["O", "8i", 0.1977, 0.4919, 0.1162]], "relaxed_in": "r²SCAN", "starting_structure": "a calculated one from the Materials Project"}, "ground_state": {"method": "r²SCAN", "program": "dft", "energy_above_hull_meV_per_atom": 6, "band_gap_eV": 3.16, "magnetic_order": "none"}, "notes_on_the_results": {"notes": ["The valence bands are as high at the zone-boundary point k = (0.5, 0, 0), to within 0.01 eV.", "Spin–orbit coupling doesn't change the gap in r²SCAN on this structure, and so is taken not to change HSE06's.", "The remaining notes are on the crystal's structure and ground state.", "The crystal lies 6 meV per atom above another structure of this formula, one from our own calculations in space group Cmcm."]}, "run_times": {"this_property": ["HSE06 single point with band energies (56 atoms, 4 k-points, bands at 4 k-points): 42 s on 32 vCPUs (AMD EPYC).", "r²SCAN+SOC single point with band energies (56 atoms, 8 k-points, with a search for the band edges over many further k-points): 72 s on 16 vCPUs (AMD EPYC).", "Together these used 42 vCPU-minutes.", "Of these, the runs added for a study of the band edges with spin–orbit coupling (methods run: r²SCAN+SOC) used 19 vCPU-minutes.", "A calculation may also rest on runs that weren't added for it."]}}